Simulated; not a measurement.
{"formula": "MgHf5N6", "space_group": "C2/m", "property": "plasma frequency and Fermi velocity", "method": {"name": "r²SCAN", "program": "The DFT code and BoltzTraP2 26.3.1", "known_error": "In our tests on 28 metals, its plasma frequencies missed the measured ones by 13% in the median and were mostly too high, most of all in the magnets Fe and FeSn, at 1.7 and 2.6 times the measured."}, "notes": ["BoltzTraP2 interpolated the bands from 3312 irreducible k-points. The sums over the Fermi surface are at 300 K, without spin–orbit coupling. The plasma frequency is Drude's, unscreened. All electrons are taken to have one mean free path λ, which isn't calculated. Correlations that make electrons heavier are left out."], "values": {"plasma_frequency_eV": 5.94, "rms_fermi_velocity_1e5_m_per_s": 8.16, "resistivity_times_mean_free_path_1e-16_ohm_m2": 11.9, "lowest_plasma_frequency_eV": 4.93, "highest_plasma_frequency_eV": 6.67, "resistivity_times_mean_free_path_along_best_axis_1e-16_ohm_m2": 9.71, "resistivity_times_mean_free_path_along_worst_axis_1e-16_ohm_m2": 16.6}, "structure": {"cell": {"a": 5.507, "b": 9.549, "c": 5.511, "beta": 109.57}, "sites": [["Mg", "2a", 0, 0, 0], ["Hf", "2d", 0, 0.5, 0.5], ["Hf", "4g", 0, 0.3342, 0], ["Hf", "4h", 0, 0.1628, 0.5], ["N", "4i", 0.2468, 0, 0.7559], ["N", "8j", 0.2481, 0.1651, 0.2501]], "relaxed_in": "r²SCAN", "starting_structure": "a calculated one from the Alexandria database"}, "ground_state": {"method": "r²SCAN", "program": "dft", "energy_above_hull_meV_per_atom": 22, "magnetic_order": "none"}, "notes_on_the_results": {"notes": ["The plasma frequency is 6.67 eV at 29° from the normal to the ab plane, 6.09 along b and 4.93 at 29° from a, with a root mean square of 5.94.", "The resistivity times λ is 9.71 × 10⁻¹⁶ Ω m² at 25° from the normal to the ab plane, 11.4 along b and 16.6 at 25° from a, with a harmonic mean of 11.9."]}, "run_times": {"this_property": ["r²SCAN single point with band energies, 8 runs (12 atoms, 288 k-points): from 8 s (bands at 165 k-points) to 44 s (bands at 1,656 k-points) on 16 vCPUs (AMD EPYC), summing to 3.4 min.", "BoltzTraP2, band interpolation and Boltzmann transport, 3 runs (12 atoms, 5 bands): from 10 s (165 irreducible k-points) to 14 s (1,233 irreducible k-points) on 4 vCPUs (AMD EPYC), summing to 37 s.", "BoltzTraP2, band interpolation and Boltzmann transport (12 atoms, 5 bands, 3,312 irreducible k-points): 37 s on 32 vCPUs (AMD EPYC).", "Together these used 76 vCPU-minutes."]}}